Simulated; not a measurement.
{"formula": "BaGa4O7", "space_group": "C2/c", "property": "Seebeck coefficient against doping and temperature", "of": {"carriers": "electrons"}, "method": {"name": "Boltzmann equation at a constant relaxation time, on r²SCAN's bands with spin–orbit coupling", "program": "The DFT code and BoltzTraP2 26.3.1", "known_error": "In our only tests with gaps over 1 eV in r²SCAN, on three oxides and TiCoSb, whose gaps reach 2.2 eV, it fell short of all 14 measured coefficients, typically by a third."}, "notes": ["BoltzTraP2 interpolated the bands from 182 k-points that symmetry leaves distinct, and misses further points near the edges by about 1 meV.", "Each mass is that of one parabolic band with as many electrons and the same conductivity or Seebeck coefficient.", "The values without an axis are for grains of all orientations side by side. In so low a symmetry the axes are the conductivity's principal ones, which are found anew at each doping and temperature.", "While one sign of carrier conducts, the coefficient depends on how the relaxation time changes with energy, and not on its length. The second set of values has scattering in proportion to the density of states, which in doped crystals missed measurements by more, nearly always falling short, and sometimes had the wrong sign.", "The highest power factor is sought among the dopings of 10¹⁷ to 10²¹ per cm³ that give the coefficient the carriers' own sign, and leave the Fermi level within 0.5 eV of the gap.", "Doping only moves the Fermi level in the static crystal's bands, which is crude at 10²¹ per cm³. Phonon drag and polarons are left out, and whether the crystal can be so doped or so heated isn't calculated.", "The remaining notes are on the crystal's structure and ground state.", "The gap in r²SCAN is typically 20 to 30% too narrow, by our tests."], "caution": "Some of these results are doubtful; see the notes after them.", "values": {"net_doping_per_cm3": [1e+18, 1e+19, 1e+20, 1e+21], "seebeck_coefficient_microvolt_per_K": {"300 K": [-368, -181, -53, null], "600 K": [-458, -264, -100, null], "900 K": [-512, -316, -139, null]}, "seebeck_coefficient_with_scattering_by_density_of_states_microvolt_per_K": {"300 K": [-319, -140, -32, null], "600 K": [-409, -217, -66, null], "900 K": [-461, -266, -96, null]}, "seebeck_coefficient_by_axis_microvolt_per_K": {"best conducting": {"300 K": [-368, -181, -53, null], "600 K": [-458, -264, -100, null], "900 K": [-512, -316, -138, null]}, "second": {"300 K": [-368, -181, -54, null], "600 K": [-458, -264, -101, null], "900 K": [-512, -316, -139, null]}, "third": {"300 K": [-368, -181, -53, null], "600 K": [-459, -265, -101, null], "900 K": [-513, -317, -139, null]}}, "conductivity_over_relaxation_time_1e18_per_ohm_m_s": {"300 K": [0.073, 0.73, 6.8, null], "600 K": [0.071, 0.71, 6.7, null], "900 K": [0.069, 0.68, 6.6, null]}, "conductivity_over_relaxation_time_by_axis_1e18_per_ohm_m_s": {"best conducting": {"300 K": [0.076, 0.75, 7.0, null], "600 K": [0.073, 0.73, 6.9, null], "900 K": [0.071, 0.71, 6.7, null]}, "second": {"300 K": [0.073, 0.72, 6.7, null], "600 K": [0.07, 0.7, 6.6, null], "900 K": [0.068, 0.68, 6.5, null]}, "third": {"300 K": [0.071, 0.71, 6.7, null], "600 K": [0.069, 0.69, 6.6, null], "900 K": [0.067, 0.67, 6.4, null]}}, "fermi_level_above_the_conduction_band_bottom_eV": {"300 K": [-0.04, 0.03, 0.2, null], "600 K": [-0.15, -0.02, 0.19, null], "900 K": [-0.27, -0.08, 0.17, null]}, "conductivity_mass_in_electron_masses": {"300 K": [0.38, 0.39, 0.41, null], "600 K": [0.4, 0.4, 0.42, null], "900 K": [0.41, 0.41, 0.43, null]}, "seebeck_mass_in_electron_masses": {"300 K": [0.38, 0.38, 0.39, null], "600 K": [0.38, 0.38, 0.39, null], "900 K": [0.39, 0.39, 0.39, null]}, "highest_power_factor_over_relaxation_time_1e10_W_per_m_K2_s": {"300 K": 2.5, "600 K": 7.0, "900 K": 13}, "doping_at_that_power_factor_per_cm3": {"300 K": 2e+19, "600 K": 6e+19, "900 K": 1e+20}, "seebeck_coefficient_at_that_power_factor_microvolt_per_K": {"300 K": -130, "600 K": -132, "900 K": -136}, "gap_of_these_bands_eV": 3.09}, "structure": {"cell": {"a": 13.663, "b": 9.41, "c": 5.786, "beta": 104.59}, "sites": [["Ba", "4e", 0, 0.1914, 0.25], ["Ga", "8f", 0.1211, 0.4362, 0.7788], ["Ga", "8f", 0.1736, 0.0871, 0.7945], ["O", "4e", 0, 0.4774, 0.25], ["O", "8f", 0.1221, 0.0367, 0.0458], ["O", "8f", 0.1274, 0.2585, 0.6693], ["O", "8f", 0.1861, 0.4401, 0.1078]], "relaxed_in": "r²SCAN", "starting_structure": "a calculated one from the Materials Project"}, "ground_state": {"method": "r²SCAN", "program": "dft", "energy_above_hull_meV_per_atom": 23, "magnetic_order": "none"}, "notes_on_the_results": {"notes": ["The bands have a gap of 3.09 eV, against a gap of 3.09 eV without spin–orbit coupling.", "Within 0.3 eV of their bottom, the conduction bands have minima at Γ (one valley).", "A null Seebeck coefficient at one doping is where the Fermi level would lie over 0.5 eV beyond the gap, which wasn't calculated.", "The remaining notes are on the crystal's structure and ground state.", "The crystal lies 23 meV per atom above another structure of this formula, one built by analogy with a form of BaFe₄O₇, in space group P6_3/m."]}, "run_times": {"this_property": ["r²SCAN+SOC single point with band energies, 3 runs (24 atoms, 30 k-points): from 37 s (bands at 33 k-points) to 2.7 min (bands at 144 k-points) on 16 vCPUs (Intel Xeon), summing to 4.1 min.", "BoltzTraP2, band interpolation and Boltzmann transport (24 atoms, 14 bands, 182 irreducible k-points): 7 s on 4 vCPUs (AMD EPYC).", "BoltzTraP2, band interpolation and search for valleys (24 atoms, 14 bands, 182 irreducible k-points): 3 s on 4 vCPUs (AMD EPYC).", "Together these used 66 vCPU-minutes."]}}